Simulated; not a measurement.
{"formula": "BaB12H12", "space_group": "P31c", "property": "phonon spectrum", "method": {"name": "harmonic phonons by finite displacements in r²SCAN", "program": "The DFT code for the forces and phonopy 4.13 for the interpolation, with our own scripts for the force constants and sums", "known_error": "In our tests of r²SCAN on insulators without moments, the highest optical frequency at Γ, without any longitudinal shift, was typically 1.3% from the measured one (91 crystals) and the entropy at 298 K 1.2% (62), with nine in ten within about 6 and 4%, but one soft polar mode was 30% too low."}, "notes": ["The force constants are from frozen waves at 4 distinct wavevectors, on a superlattice that is at least 14 Å across.", "The LO–TO splitting is from Born charges and ε∞ found by perturbation theory with r²SCAN.", "The sums over the modes are given whether or not the crystal survives to each temperature, and leave out anharmonicity and thermal expansion.", "An instability between the calculated wavevectors could be missed, as could a weak one to a uniform strain.", "The Debye temperature is that of a Debye spectrum with the same mean frequency, and can lie far from the usual one, which rests on the sound waves.", "The dispersion's lines are in the reciprocal axes of the conventional cell, and run from Γ up to the wave that doubles the primitive cell. A point with * is interpolated, which is least sure for the lowest branches, and can make a real mode imaginary. At ζ = 0 the longitudinal modes have their shift for that direction. Only the lowest and the highest modes are listed, and … stands for the rest.", "The remaining notes are on the crystal's structure and ground state.", "The gap in r²SCAN is typically 20 to 30% too narrow, by our tests."], "structure": {"cell": {"a": 7.292, "c": 11.776}, "sites": [["Ba", "2b", "1/3", "2/3", -0.0003], ["B", "6c", 0.0848, 0.4711, 0.3477], ["B", "6c", 0.1365, 0.7194, 0.4023], ["B", "6c", 0.1797, 0.5448, 0.4887], ["B", "6c", 0.2121, 0.6998, 0.2613], ["H", "6c", 0.0016, 0.7596, 0.9223], ["H", "6c", 0.0739, 0.4586, 0.5706], ["H", "6c", 0.0902, 0.4223, 0.8249], ["H", "6c", 0.1243, 0.7243, 0.1816]], "relaxed_in": "r²SCAN", "starting_structure": "a calculated one from the Materials Project"}, "values": {"has_imaginary_modes": false, "highest_frequency_cm-1": 2594, "optical_frequencies_at_gamma_cm-1": [42, 42, 95, 106, 106, 110, 110, 111, 111, 139, 150, 150, 156, 160, 160, 547, 547, 547, 548, 548, 554, 558, 558, 558, 558, 594, 594, 596, 596, 599, 599, 599, 600, 600, 600, 687, 687, 688, 690, 690, 690, 690, 695, 730, 730, 733, 733, 741, 743, 760, 761, 764, 764, 765, 765, 766, 767, 773, 773, 779, 779, 780, 780, 781, 781, 785, 785, 800, 802, 806, 806, 808, 808, 813, 813, 876, 877, 883, 883, 885, 885, 910, 913, 934, 935, 935, 936, 936, 936, 954, 955, 957, 957, 959, 959, 961, 961, 961, 961, 967, 968, 990, 990, 990, 990, 997, 997, 999, 1000, 1009, 1009, 1010, 1010, 1023, 1023, 1025, 1025, 1089, 1089, 1091, 1091, 1100, 1104, 2542, 2542, 2544, 2544, 2547, 2554, 2554, 2554, 2556, 2556, 2557, 2559, 2559, 2560, 2560, 2563, 2563, 2569, 2573, 2573, 2573, 2573, 2593, 2594], "frequencies_at_zone_boundary_cm-1": {"A": [30, 30, 30, 30, 59, 59, 109, 109, 109, 109, 121, 121, 153, 153, 155, 155, 155, 155, 547, 547, 547, 547, 550, 550, 558, 558, 558, 558, 596, 596, 596, 596, 600, 600, 600, 600, 600, 600, 689, 689, 689, 689, 690, 690, 692, 692, 732, 732, 732, 732, 743, 743, 761, 761, 764, 764, 764, 764, 767, 767, 773, 773, 779, 779, 779, 779, 783, 783, 783, 783, 801, 801, 807, 807, 807, 807, 813, 813, 877, 877, 884, 884, 884, 884, 911, 911, 935, 935, 936, 936, 936, 936, 954, 954, 958, 958, 958, 958, 961, 961, 961, 961, 967, 967, 990, 990, 990, 990, 997, 997, 1000, 1000, 1009, 1009, 1009, 1009, 1024, 1024, 1024, 1024, 1090, 1090, 1090, 1090, 1103, 1103, 2543, 2543, 2543, 2543, 2553, 2553, 2555, 2555, 2555, 2555, 2560, 2560, 2560, 2560, 2563, 2563, 2570, 2570, 2573, 2573, 2573, 2573, 2594, 2594], "M": [39, 51, 55, 72, 78, 83, 99, 100, 106, 109, 116, 118, 126, 134, 148, 153, 158, 160, 548, 549, 550, 552, 553, 554, 557, 557, 557, 557, 592, 593, 594, 594, 598, 598, 598, 599, 600, 600, 683, 685, 686, 686, 689, 691, 692, 693, 732, 735, 735, 737, 745, 746, 758, 758, 764, 765, 766, 766, 769, 769, 770, 772, 777, 778, 778, 779, 783, 784, 784, 785, 801, 802, 806, 806, 807, 808, 812, 812, 878, 878, 884, 885, 886, 886, 910, 911, 932, 934, 934, 935, 939, 940, 952, 952, 954, 955, 957, 958, 960, 961, 961, 961, 964, 964, 991, 991, 993, 993, 997, 998, 999, 1000, 1009, 1009, 1010, 1010, 1023, 1023, 1023, 1024, 1091, 1092, 1092, 1094, 1102, 1104, 2543, 2544, 2544, 2545, 2547, 2547, 2553, 2554, 2555, 2556, 2557, 2557, 2560, 2560, 2563, 2564, 2567, 2568, 2574, 2574, 2582, 2582, 2592, 2592], "L": [44, 44, 54, 54, 87, 87, 100, 100, 108, 108, 116, 116, 130, 130, 152, 152, 158, 158, 548, 548, 551, 551, 554, 554, 557, 557, 557, 557, 592, 592, 594, 594, 598, 598, 599, 599, 600, 600, 684, 684, 686, 686, 690, 690, 692, 692, 733, 733, 736, 736, 745, 745, 758, 758, 765, 765, 766, 766, 769, 769, 771, 771, 778, 778, 779, 779, 784, 784, 785, 785, 801, 801, 806, 806, 808, 808, 812, 812, 878, 878, 885, 885, 886, 886, 911, 911, 933, 933, 935, 935, 940, 940, 952, 952, 954, 954, 957, 957, 961, 961, 961, 961, 964, 964, 991, 991, 993, 993, 997, 997, 999, 999, 1009, 1009, 1010, 1010, 1023, 1023, 1024, 1024, 1091, 1091, 1093, 1093, 1103, 1103, 2543, 2543, 2544, 2544, 2547, 2547, 2554, 2554, 2555, 2555, 2558, 2558, 2559, 2559, 2563, 2563, 2568, 2568, 2574, 2574, 2582, 2582, 2592, 2592]}, "dispersion_cm-1": {"(ζ, 0, 0)": {"ζ = 0": [0, 0, 0, 42, 42, 95, 106, 107, 110, 111, 111, 135, 139, 150, 151, 156, 160, 160, "…", 2573, 2573, 2573, 2581, 2593, 2594], "ζ = 1/4*": [27, 31, 50, 55, 68, 85, 102, 106, 106, 108, 111, 125, 136, 145, 150, "…", 2574, 2577, 2581, 2593, 2594], "ζ = 1/2": [39, 51, 55, 72, 78, 83, 99, 100, 106, 109, 116, 118, 127, 134, 148, "…", 2574, 2582, 2582, 2592, 2592]}, "(ζ, ζ, 0)": {"ζ = 0": [0, 0, 0, 42, 42, 95, 106, 107, 110, 111, 111, 135, 139, 150, 151, 156, 160, 160, "…", 2573, 2573, 2573, 2581, 2593, 2594], "ζ = 1/3*": [57, 62, 62, 73, 74, 74, 100, 100, 104, 104, 113, 121, 132, 132, 139, 155, 158, 158, 550, 550, 550, 551, "…", 2566, 2566, 2577, 2577, 2582, 2582, 2591, 2591], "ζ = 1/2": [39, 51, 55, 72, 78, 83, 99, 100, 106, 109, 116, 118, 127, 134, 148, "…", 2574, 2582, 2582, 2592, 2592]}, "(0, 0, ζ)": {"ζ = 0": [0, 0, 0, 42, 42, 95, 106, 106, 110, 111, 111, 120, 150, 150, 154, 156, 160, 160, 547, 547, 547, 548, 548, 554, "…", 2571, 2573, 2573, 2573, 2573, 2594, 2594], "ζ = 1/4*": [16, 16, 31, 39, 39, 82, 107, 107, 110, 110, 117, 121, 152, 152, 153, 154, 159, 159, 547, 547, 547, 547, 548, "…", 2571, 2573, 2573, 2573, 2573, 2594, 2594], "ζ = 1/2": [30, 30, 30, 30, 59, 59, 109, 109, 109, 109, 121, 121, 153, 153, 155, 155, 155, 155, 547, 547, 547, 547, 550, 550, 558, 558, 558, 558, 595, 595, 595, 595, 600, 600, 600, 600, 600, 600, 689, 689, 689, 689, 690, 690, 692, 692, "…", 2560, 2560, 2560, 2560, 2563, 2563, 2570, 2570, 2573, 2573, 2573, 2573, 2594, 2594]}}, "density_of_states": {"bin_width_cm-1": 200, "percent_of_modes": [12, 0, 13, 22, 28, 9, 0, 0, 0, 0, 0, 0, 16]}, "mean_frequency_cm-1": 1014, "mean_frequency_by_element_cm-1": {"Ba": 83, "B": 724, "H": 1381}, "debye_temperature_of_the_mean_frequency_K": 1945, "widest_gap_cm-1": 1438, "branch_groups": [{"branches": 18, "range_cm-1": [0, 160], "kinetic_energy_percent": {"B": 58, "Ba": 33}}, {"branches": 10, "range_cm-1": [547, 558], "kinetic_energy_percent": {"B": 86, "H": 14}}, {"branches": 10, "range_cm-1": [592, 600], "kinetic_energy_percent": {"B": 90, "H": 10}}, {"branches": 8, "range_cm-1": [683, 695], "kinetic_energy_percent": {"B": 69, "H": 31}}, {"branches": 6, "range_cm-1": [730, 746], "kinetic_energy_percent": {"B": 59, "H": 41}}, {"branches": 18, "range_cm-1": [758, 785], "kinetic_energy_percent": {"B": 61, "H": 39}}, {"branches": 8, "range_cm-1": [800, 813], "kinetic_energy_percent": {"B": 55, "H": 45}}, {"branches": 6, "range_cm-1": [876, 887], "kinetic_energy_percent": {"B": 59, "H": 41}}, {"branches": 2, "range_cm-1": [910, 913], "kinetic_energy_percent": {"H": 63, "B": 37}}, {"branches": 6, "range_cm-1": [932, 941], "kinetic_energy_percent": {"H": 77, "B": 23}}, {"branches": 12, "range_cm-1": [952, 968], "kinetic_energy_percent": {"H": 54, "B": 46}}, {"branches": 8, "range_cm-1": [990, 1000], "kinetic_energy_percent": {"H": 70, "B": 30}}, {"branches": 4, "range_cm-1": [1009, 1010], "kinetic_energy_percent": {"H": 79, "B": 21}}, {"branches": 4, "range_cm-1": [1023, 1025], "kinetic_energy_percent": {"H": 84, "B": 16}}, {"branches": 4, "range_cm-1": [1089, 1094], "kinetic_energy_percent": {"H": 60, "B": 40}}, {"branches": 2, "range_cm-1": [1100, 1104], "kinetic_energy_percent": {"H": 62, "B": 38}}, {"branches": 22, "range_cm-1": [2542, 2582], "kinetic_energy_percent": {"H": 91}}, {"branches": 2, "range_cm-1": [2591, 2594], "kinetic_energy_percent": {"H": 91}}], "zero_point_energy_meV_per_atom": 188.5, "vibrational_free_energy_meV_per_atom": {"50 K": 188, "100 K": 188, "200 K": 184, "298 K": 178, "600 K": 140, "1000 K": 52}, "vibrational_entropy_J_per_K_mol_atoms": {"50 K": 0.9, "100 K": 2.3, "200 K": 4.7, "298 K": 7.4, "600 K": 16.3, "1000 K": 25.8}, "isochoric_heat_capacity_J_per_K_mol_atoms": {"50 K": 1.5, "100 K": 2.5, "200 K": 5.0, "298 K": 8.8, "600 K": 16.4, "1000 K": 20.4}, "isochoric_specific_heat_at_298_K_J_per_g_K": 0.789, "mean_on_site_force_constant_N_per_m": {"Ba": 70, "B": 445, "H": 151}, "rms_displacement_along_one_axis_at_298_K_Å": {"Ba": 0.126, "B": 0.133, "H": 0.189}, "rms_displacement_along_one_axis_at_0_K_Å": {"Ba": 0.043, "B": 0.064, "H": 0.136}, "rms_displacement_by_axis_at_298_K_Å": {"Ba": {"c": 0.122, "perpendicular to c": 0.128}, "B": {"c": 0.13, "perpendicular to c": 0.134}, "H": {"c": 0.184, "perpendicular to c": 0.191}}}, "ground_state": {"method": "r²SCAN", "program": "dft", "energy_above_hull_meV_per_atom": 0, "magnetic_order": "none"}, "notes_on_the_results": {"notes": ["The optical frequencies at Γ are without the shift of the longitudinal modes, which takes none above the highest.", "The zone's boundary is listed only where a wave doubles the cell. The softest mode there has 53% of its kinetic energy on Ba and 43% on B, and moves the atoms mostly perpendicular to c."]}, "run_times": {"this_property": ["r²SCAN single point (50 atoms, 24 k-points): 36 s on 4 vCPUs (AMD EPYC).", "r²SCAN single point, 225 runs: from 8 s (50 atoms, 24 k-points) to 34 s (100 atoms, 12 k-points) on 16 vCPUs, summing to 63 min.", "r²SCAN DFPT permittivity and Born charges with their ground state (50 atoms, 32 k-points, further k-points of its own for the field's response): 22 s on 16 vCPUs (AMD EPYC).", "phonopy, phonon spectrum and thermal properties from given force constants (50 atoms): 24 s on 4 vCPUs (AMD EPYC).", "phonopy, phonon density of states from given force constants (50 atoms): 10 s on 4 vCPUs (AMD EPYC).", "phonopy, phonon dispersion from given force constants (50 atoms): 5 s on 4 vCPUs (AMD EPYC).", "Together these used 17 vCPU-hours."]}}